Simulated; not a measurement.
{"formula": "La4Bi2N2Se", "space_group": "C2/m", "property": "Bader charges", "method": {"name": "r²SCAN+rVV10, with Bader's analysis of the density", "program": "our DFT code", "known_error": "In our tests on over 100 crystals, our DFT code's and VASP's mean charges of an element differed by 0.01 e in the median, and by about 0.3 e at most, in perchlorates, where our DFT code's match a calculation with all the electrons."}, "notes": ["Sites are numbered by element in the order of the structure's list, and are given only where an element's atoms differ by 0.05 e or more.", "A Bader charge is not an oxidation state: in a salt it's usually smaller, and in an alloy it also counts how the atoms share the space.", "Our own script averages the atoms' charges, and gives any maximum of the density on a bond between two like atoms of a non-metal or metalloid to those atoms.", "Electrons between the atoms, as in an electride, count as an atom's unless the density has a maximum there.", "The values leave out spin–orbit coupling."], "values": {"mean_charges_e": {"La": 1.72, "Bi": -1.1, "N": -1.67, "Se": -1.34}, "charges_of_unlike_sites_e": {"La1": 1.78, "La2": 1.66}, "mean_basin_volumes_Å3": {"La": 24.3, "Bi": 50.3, "N": 17.2, "Se": 33.6}}, "structure": {"cell": {"a": 15.919, "b": 4.311, "c": 8.627, "beta": 116.19}, "sites": [["La", "4i", 0.2207, 0, 0.139], ["La", "4i", 0.4741, 0, 0.2221], ["Bi", "4i", 0.1064, 0, 0.5477], ["N", "4i", 0.3247, 0, 0.0166], ["Se", "2a", 0, 0, 0]], "relaxed_in": "r²SCAN+rVV10", "starting_structure": "a calculated one from the Alexandria database"}, "ground_state": {"method": "r²SCAN+rVV10", "program": "our DFT code", "energy_above_hull_meV_per_atom": 51, "magnetic_order": "none"}, "run_times": {"this_property": ["Our DFT code, r²SCAN+rVV10 single point with Bader charges (9 atoms, 384 k-points): 19 s on 16 vCPUs (AMD EPYC)."]}}